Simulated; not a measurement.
{"property": "migration barrier of a dopant or an impurity", "host": "Si3N4", "host_structure": "β-phase", "guest": "Ti", "defect": "interstitial Ti", "charge": 2, "unpaired_electrons": 2, "choice_of_charge": "A rough first look in r²SCAN tried the charges +4, +3 and +2. This one was taken as the lowest of those over part of the gap. It needn't be the stable one at a given Fermi level.", "definition": "The highest point of the lowest path that was found on which the guest can travel without end in at least one direction, counted from the defect's lowest form (a form is a relaxed local minimum), at a fixed charge and spin. As for diffusion in equilibrium, the path needn't pass through that form, though a guest that starts there has to get out of it first. The guest may take a host atom's site while that atom stays beside it (within 3.3 Å for the lowest form, unless the path has a lower one, and about 4.3 Å on the way, or 0.3 Å more in the larger cell). It leaves out the energy to form the defect, and any trapping at others.", "method": "Plane-wave PAW DFT in our DFT code, on the host's r²SCAN lattice, with the supercell fixed and all atoms free. Forms were relaxed from many starts and joined by climbing-image elastic bands, in r²SCAN at 420 eV, in 126 sites with one mean-value k-point. The search then went on from its low forms and hops in 280 sites with the Γ point. In all it took 63 relaxations and 24 bands in r²SCAN. r²SCAN's barrier is from single points on the deciding structures, at 520 eV with one mean-value k-point. HSE06's adds to each of those the change from r²SCAN to HSE06 in the 126-site cell, where both relaxed the forms and the bands. HSE06 had no search of its own. The number of unpaired electrons was held, and a path on which it changes could be lower. A charged cell has a uniform background, and no correction, which would nearly cancel in a barrier. There is no zero-point, thermal, spin–orbit or added dispersion term.", "known_errors": "Against measured barriers of interstitials, r²SCAN missed 13 in covalent semiconductors, mostly silicon, by 0.11 eV on average (at worst 0.75 too low); 5 of H, Li and He in TiO₂, SnO₂ and In₂O₃ by 0.42 eV on average (at worst 1.15 too low); and 10 loosely measured ones, most in nitrides, by 0.43 eV on average (at worst 1.15 too low). HSE06 did about as well. None was of a halogen or in HfO₂, ZrO₂ or Al₂O₃, and a measured barrier can include trapping or be along a harder direction. The search can miss a lower form or path. A second one, with other random starts and twice the effort, moved 3 of 97 barriers by over 0.1 eV. VASP, on the same structures, came within 0.02 eV of 18 r²SCAN barriers of closed-shell defects in hosts with a gap, on average, and 0.11 at worst.", "migration_barrier_eV": {"r2SCAN": 0.67, "HSE06": 0.7}, "r2SCAN_barrier_is_for_travel": "along [0 0 1]", "directions": {"about": "These are r²SCAN's as relaxed, and those by extent count from form A. Directions and planes are in the conventional cell, and stand for their equivalents, which together may span more dimensions than one path does. All but the lowest had a lighter search, and so are upper bounds.", "r2SCAN_barriers_by_extent_of_travel_eV": {"along [0 0 1]": 0.67}}, "path": {"about": "Structures and energies here are r²SCAN's as relaxed, before the final single points, and energies count from form A. A letter stands for all of a form's copies by symmetry, and a hop may be taken either way. Up to five of the lowest forms are listed, with those on the path. Other atoms than those named may lie well off their sites.", "forms": {"A": {"r2SCAN_energy_eV": 0.0, "is": "Ti between the sites. Nearest to the guest are 6 N at 2.39 Å and at least 6 Si at 2.84 Å."}, "B": {"r2SCAN_energy_eV": 4.4, "is": "Ti 0.7 Å from a site of Si, with a displaced Si atom 2.5 Å from it. Nearest to the guest are 1 N at 1.78 Å and 2 N at 2.07 Å."}, "C": {"r2SCAN_energy_eV": 4.58, "is": "Ti between the sites, with a displaced Si atom 2.6 Å from it. Nearest to the guest are 1 N at 1.78 Å and 4 N at 2.06 to 2.22 Å."}, "D": {"r2SCAN_energy_eV": 5.24, "is": "Ti between the sites. Nearest to the guest are 5 N at 2.01 to 2.13 Å, 5 Si at 2.28 to 2.48 Å and 1 N at 2.41 Å."}, "E": {"r2SCAN_energy_eV": 5.36, "is": "Ti between the sites. Nearest to the guest are 6 N at 1.94 to 2.21 Å and 3 Si at 2.27 to 2.40 Å."}}, "hops": [{"hop": 1, "between": ["A", "A"], "largest_moves": "Ti by 1.5 Å", "r2SCAN_energies_along_it_eV": [0.0, 0.32, 0.67, 0.32, 0.0], "is_the_highest": true, "its_moments_or_occupations_change_on_the_way": true}], "a_sequence_of_hops_that_repeats": [1], "at_the_highest_saddle": "Nearest to the guest are 1 N at 2.17 Å, 6 N at 2.39 to 2.62 Å and 2 Si at 2.66 to 2.69 Å."}, "r2SCAN_as_relaxed_by_sites_in_the_supercell_eV": {"126": 0.69, "280": 0.67, "126, for the larger cell's form and saddle": 0.69}, "structures": {"about": "The cells are the host's r²SCAN ones. The atoms are those within 4.5 Å of the guest, in Å from it, as r²SCAN relaxed them. The saddle needn't lie beside the lowest form.", "space_group": "P6_3/m (176)", "conventional_cell_ang": [[7.605, 0.0, 0.0], [-3.803, 6.587, 0.0], [0.0, 0.0, 2.906]], "supercell_ang": [[0.0, 0.0, 14.528], [15.211, 0.0, 0.0], [-7.606, 13.173, 0.0]], "lowest_form": ["Ti 0.00 0.00 0.00", "N -2.27 0.20 -0.72", "N -0.97 2.07 0.71", "N 1.31 1.87 -0.72", "N 2.27 -0.20 0.71", "N 0.96 -2.07 -0.72", "N -1.31 -1.87 0.71", "Si 2.25 1.57 0.75", "Si -2.48 1.16 0.75", "Si -0.23 2.73 -0.75", "Si 0.23 -2.73 0.75", "Si -2.25 -1.57 -0.75", "Si 2.48 -1.17 -0.75", "N 1.38 1.96 2.18", "N -2.39 0.21 2.18", "N 1.01 -2.18 2.18", "N -1.01 2.17 -2.19", "N -1.38 -1.97 -2.19", "N 2.39 -0.21 -2.19", "Si -0.20 2.68 2.20", "Si 2.42 -1.16 2.20", "Si -2.22 -1.52 2.20", "Si -2.42 1.16 -2.20", "Si 2.22 1.51 -2.20", "Si 0.20 -2.68 -2.20", "N -1.02 2.17 3.63", "N 2.39 -0.21 3.63", "N -1.37 -1.96 3.63", "N 1.37 1.96 -3.63", "N -2.38 0.20 -3.63", "N 1.02 -2.17 -3.64", "N -3.82 2.21 0.72", "N 3.82 2.20 0.72", "N 0.00 4.41 -0.72", "N 0.00 -4.41 0.72", "N -3.82 -2.20 -0.72", "N 3.82 -2.21 -0.72"], "highest_saddle": ["Ti 0.00 0.00 0.00", "N -0.97 1.95 0.00", "N 2.35 -0.44 0.00", "N -1.20 -2.10 0.00", "N 1.36 1.64 -1.42", "N 1.36 1.64 1.42", "N -2.20 0.00 -1.42", "N -2.20 0.00 1.42", "Si -2.47 0.98 0.00", "Si 2.34 1.33 0.00", "Si -0.17 2.51 -1.48", "Si -0.17 2.51 1.48", "Si 0.33 -2.99 0.00", "N 1.10 -2.43 -1.45", "N 1.10 -2.43 1.45", "Si -2.13 -1.76 -1.47", "Si -2.13 -1.76 1.47", "Si 2.51 -1.42 -1.47", "Si 2.51 -1.42 1.47", "N -0.95 1.98 -2.91", "N -0.95 1.98 2.92", "N 2.45 -0.45 -2.90", "N 2.45 -0.45 2.91", "Si -2.34 0.94 -2.92", "Si -2.34 0.94 2.92", "N -1.28 -2.19 -2.90", "N -1.28 -2.19 2.91", "Si 2.26 1.26 -2.92", "Si 2.26 1.26 2.92", "Si 0.29 -2.92 -2.92", "Si 0.29 -2.92 2.92", "N -3.79 2.01 0.00", "N 3.89 1.97 0.00", "N 0.07 4.19 -1.44", "N 0.07 4.19 1.45"]}, "warnings_in_any_run_including_those_set_aside": {"cutoff_below_recommended": "The cutoff of 420 eV is below the recommended 500 eV.", "changed_orbitals": "An atom's p, d or f electrons moved to other orbitals or atoms between two SCF runs.", "lost_moment": "At image 4 and image 5: An atom or the cell lost its initial magnetic moment.", "changed_spin": "The magnetic moment of an atom or the cell changed by 0.5 Bohr magnetons between two SCF runs.", "neb_electronic_states": "The barrier may be based on energies from two different electronic states.", "neb_end_point": "The last end point is at least 0.136 eV higher than another geometry on the same side of the energy maximum, so the barrier from this end point is underestimated."}, "run_times": ["a first look at one charge, with several r²SCAN relaxations side by side, in our DFT code (127 atoms): 603 s on 16 vCPUs (AMD EPYC).", "a stretch of the search, which is many r²SCAN relaxations and elastic bands, in our DFT code, 3 runs (127 to 281 atoms): 2,481 to 7,146 s each on 16 vCPUs (AMD EPYC).", "r²SCAN single point, in our DFT code, 4 runs (127 atoms): 15 to 30 s each on 16 vCPUs (AMD EPYC).", "r²SCAN single point, at the higher cutoff and on the finer mesh, in our DFT code, 2 runs (281 atoms): 92 to 105 s each on 16 vCPUs (AMD EPYC).", "relaxations in r²SCAN and then in HSE06, in our DFT code (127 atoms): 237 s on 16 vCPUs (AMD EPYC).", "elastic bands in r²SCAN and then in HSE06, with their ends' relaxations, in our DFT code (127 atoms): 879 s on 16 vCPUs (AMD EPYC).", "HSE06 single point, in our DFT code (127 atoms): 130 s on 16 vCPUs (AMD EPYC)."]}